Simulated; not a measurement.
{"formula": "Pd5Au2Zn2", "space_group": "C2/m", "property": "Mössbauer parameters", "of": {"nucleus": "197Au"}, "method": {"name": "r²SCAN", "program": "dft", "known_error": "Those of linear gold(I) were 11 to 38% too small, and those of square-planar gold(III) up to 1.9 mm/s off, most of all where the measured one is near zero."}, "notes": ["Spin–orbit coupling is left out, which can move the gradients at and beside Au. In our tests it moved some heavy elements' by next to nothing, and Bi's in Bi₂Se₃ by over half.", "Where the asymmetry is near 1, the signs and Vzz's axis say little."], "structure": {"cell": {"a": 11.968, "b": 4.015, "c": 6.008, "beta": 109.22}, "sites": [["Pd", "2a", 0, 0, 0], ["Pd", "4i", 0.1169, 0, 0.6853], ["Pd", "4i", 0.4443, 0, 0.6651], ["Au", "4i", 0.2226, 0, 0.3148], ["Zn", "4i", 0.3479, 0, 0.006]], "relaxed_in": "r²SCAN", "starting_structure": "a calculated one from the Alexandria database"}, "values": {"sites": {"Au": {"isomer_shift_mm_per_s": null, "quadrupole_splitting_mm_per_s": -1.07, "Vzz_1e21_V_per_m2": -8.86, "asymmetry": 0.93, "Vzz_axis": "at 24° to its shortest bond (to Pd)"}}}, "ground_state": {"method": "r²SCAN", "program": "dft", "energy_above_hull_meV_per_atom": 50, "magnetic_order": "none"}, "notes_on_the_results": {"notes": ["The parameters are for atoms at rest. Velocities are for the γ ray of 77.3 keV. The splitting has the sign of eQVzz, for the ground level's tabulated quadrupole moment Q of +547 mb (Stone, IAEA, INDC(NDS)-0833, 2021).", "At Au the isomer shift comes out as +1.20 mm/s.", "By Löwdin's projections in the DFT code, Au's d orbitals hold 9.75 electrons, and dxy + dx²−y² − (dxz + dyz)/2 − dz² is +0.01, with z along the axis of Vzz. These counts move charge from anions to cations, so they compare only between sites with like neighbours, and to about 0.03 electron. A positive imbalance makes Vzz more positive, but uneven p orbitals, which aren't counted, often outweigh it.", "The isomer shift is against a source in Pt, from the density at the nucleus by a straight line that is fitted to the measured shifts of 12 sites. It misses those by nearly a fifth of their range, so the shift isn't given as a value."]}, "run_times": {"this_property": ["r²SCAN single point with electric field gradients (9 atoms, 2,880 k-points): 1.7 min on 16 vCPUs (Intel Xeon).", "r²SCAN single point with electric field gradients on a coarser k-mesh as a check (9 atoms, 1,617 k-points): 17 s on 16 vCPUs (Intel Xeon).", "r²SCAN single point (9 atoms, 672 k-points): 21 s on 16 vCPUs (AMD EPYC).", "Together these used 38 vCPU-minutes."]}}